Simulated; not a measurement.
{"formula": "Rh5Ge7", "space_group": "I4mm", "property": "optical response and colour of a metal", "method": {"name": "r²SCAN", "program": "dft", "known_error": "In our tests on 21 metals, its reflectance near 633 nm missed the measured one by 4 percentage points in the median, but by 19 to 28 in copper, TiN and AuAl₂, and in an earlier test by 38 in VN."}, "notes": ["The spectrum is that of independent particles, without local fields or spin–orbit coupling. The free electrons' damping isn't calculated, but taken as 0.1 eV. The transitions between bands are smeared by 0.1 eV, and their lifetimes, which would smooth peaks and dips, are left out.", "A reflectance is a flat surface's at normal incidence, and the colour is that of its mirror reflection in daylight. They and ε are means over polarisations. The film is free-standing and has that mean ε, and the sunlight is AM1.5G. The sphere is far smaller than the wavelength, and a value for a range is a mean over photon energy.", "The lowest plasmon is taken as the first energy at which ε₁ rises through zero with an ε₂ under 2, or under 5 if that zero is sharp. The strongest peak of energy loss can lie far higher. Over 8 eV ε₁ often grazes zero, so the plasmon can be many eV wide, and another zero could have counted. Its energy hasn't been tested against measurement."], "values": {"unscreened_plasma_energy_of_free_electrons_eV": 2.71, "least_unscreened_plasma_energy_over_polarisations_eV": 2.61, "polarisation_of_plasmon_and_onset": "none, as they are those of the mean ε", "lowest_plasmon_eV": 19.55, "interband_onset_eV": null, "reflectance_percent": {"450 nm": 48, "550 nm": 53, "633 nm": 52, "650 nm": 52}, "permittivity_at_633_nm": {"ε1": 6.1, "ε2": 23}, "interband_ε2": {"0.5 eV": 36, "0.75 eV": 22, "1 eV": 26, "1.25 eV": 39, "1.5 eV": 30, "2 eV": 23, "3 eV": 18, "5 eV": 12}, "colour_CIELAB": {"L*": 77, "a*": -2, "b*": 3, "C*": 4}, "sunlight_absorbed_by_an_opaque_piece_percent": 46, "daylight_through_a_10_nm_film_percent": 20, "width_of_hyperbolic_range_eV": 0.0, "absorption_of_a_small_sphere_in_water_um2_per_um3": {"400 to 700 nm": 12, "700 to 1350 nm": 3.8}, "mean_interband_ε2_from_800_to_2500_nm": 30}, "structure": {"cell": {"a": 8.003, "c": 6.069}, "sites": [["Rh", "2a", 0, 0, 0], ["Rh", "8d", 0.2488, 0, 0.3432], ["Ge", "2a", 0, 0, 0.6098], ["Ge", "4b", 0, 0.5, 0.0949], ["Ge", "8c", 0.2145, 0.2145, 0.0146]], "relaxed_in": "r²SCAN", "starting_structure": "a calculated one from the Alexandria database"}, "ground_state": {"method": "r²SCAN", "program": "dft", "energy_above_hull_meV_per_atom": 69, "magnetic_order": "none"}, "notes_on_the_results": {"notes": ["The free electrons' plasma energy is 2.71 eV (2.8 across c and 2.6 along c). The mean ε₁ first rises through zero at 0.50 eV, but with an ε₂ of 42 that is too damped to count as a plasmon. The lowest zero that is sharp, or has little loss, is the plasmon at 19.55 eV.", "Up to 8 eV, the mean ε₂ of the transitions between bands has a local peak of 40 at 1.3 eV. It is already over 1 at 0.3 eV, the lowest energy that is looked at, so no onset is given. A clear window, in which it stays under 1 just above the plasmon, is looked for only where the plasmon lies under 5 eV.", "At 633 nm, depending on the polarisation, it reflects 49% across c and 57% along c, a contrast of 8 points.", "The absorption of a small sphere of it in water has no strong, clear peak between 0.5 and 5 eV, but rises to 43 μm² per μm³ by 5 eV. The sphere's plasmon needs ε₁ near −3.5 and a small ε₂.", "From 2.28 eV to 2.71 eV, ε₁ is negative for one polarisation and positive for another, and that is the widest of several such stretches. But to count as hyperbolic it has to be larger in size than ε₂ in both, and no such range is 0.05 eV wide. Within that stretch it comes nearest at 2.44 eV, where ε is 3.7 + 20i across c and −1.1 + 19i along c."]}, "run_times": {"this_property": ["r²SCAN single point with independent-particle optics (12 atoms, 7×7×7 k-mesh, 177 bands, k·p interpolation between the k-points): 2.1 min on 4 vCPUs (AMD EPYC)."]}}